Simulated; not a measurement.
{"defect": "N in place of O", "place": "2.1 Å into the amorphous SiO₂ from interface 2, the N face, (000-1), of Al₀.₂₅Ga₀.₇₅N under SiO₂", "stack": "SiO₂ on the polar faces of Al₀.₂₅Ga₀.₇₅N", "series": ["N on the O site of amorphous SiO₂ in a stack of SiO₂ on the polar faces of Al₀.₂₅Ga₀.₇₅N, by its depth at interface 2, the N face, (000-1), of Al₀.₂₅Ga₀.₇₅N under SiO₂"], "model": "The clean cell has 266 atoms and is 11.5 × 11.5 Å in the plane. It repeats 12 Å of Al₀.₂₅Ga₀.₇₅N and 13 Å of amorphous SiO₂, with no vacuum. In the plane the Al₀.₂₅Ga₀.₇₅N has r²SCAN's lattice constant of GaN (a = 3.184 Å). About a quarter of each plane's cations are Al, at random, but its band edges are an ordered alloy's. The film is one small, fully bonded network of about 2.3 g/cm³, which stands in for the glass. Interface 1 has nine Ga–O and three Al–O bonds to the film. Interface 2 has seven N–Si and four N–Ga bonds to the film, with four Ga atoms in the film beside it. Both faces' bonding was chosen by counting electrons, to fill every bond and to offset the crystal's polarisation. The cell has one threefold Al atom and three threefold O atoms. The cell began with the bonds of a model of SiO₂ on the polar faces of GaN. That is one of 48 networks that were annealed by switching bonds under a model of springs, with six H atoms on chosen sorts of site. The learned potential PET-MAD relaxed the lowest, and r²SCAN chose among eight for a low energy, a clean gap, a small field in the channel and a usual density. The cell was aged until 47 anneals and pushes with PET-MAD proposed nothing that r²SCAN put 0.01 eV lower. r²SCAN then relaxed its atoms and its period. A real interface has many local structures, and this is only one.", "method": "Plane-wave PAW DFT in our DFT code, with waves that fade out about a cutoff of 510 eV and end at 561, the one k-point (¼, ¼, ¼) and 0.01 eV of Gaussian smearing. The meta-GGA r²SCAN and the screened hybrid HSE06 each relaxed all the atoms, at a fixed lattice. The learned potential PET-MAD, which knows no charge, relaxed 48 starts near this site and proposed 16 forms. Rough neutral single points, and then the relaxed states' orbitals, suggested which charges could be stable with the Fermi level between about -0.9 and 5.3 eV on HSE06's scale below. No charge past ±4 was tried, nor past ±2 in a cell that differs from the clean one only by an O atom or an added H. r²SCAN relaxed the likeliest forms, and some that were built by rule, with the charge +3, +2, +1, 0 or −1. In each charge that it held, it also relaxed any new form among the lowest two that another learned potential found from those forms and 32 or more distortions. That search had two rounds, whose starts and forms are counted together, repeats included. The second had more and other distortions, and handed up to twice as many forms to r²SCAN. HSE06 relaxed the lowest of them and further starts, with the charge +3, +2, +1, 0 or −1. Each charge's lowest state was then solved again, in every functional, with a free spin and a search for lower electronic states. A charge counts only if it stays at the defect. Its periodic images are removed by this study's own solution of Komsa and Pasquarello's model, with a Gaussian charge and a fitted dipole between layers of calculated permittivity, lined up at the far atoms. As a check, HSE06 relaxed each state again in a cell of twice the area, without that search. A layer's band edges are calculated apart, in the same functional on a k-mesh, and lined up by the potential at its inner atoms. They are the bulk material's, and lack a thin layer's confinement, though a monolayer's are those of the lone sheet. A crystal's have r²SCAN's shift from spin–orbit coupling, which nothing else has, and a glass's lie in the tails of its bands. No energy has vibrations or temperature.", "known_errors": "Against 10 measured levels of dangling bonds at Si and SiC under SiO₂, HSE06 was 0.58 eV off on average (28% of the gap). That failed our check, as it did no better between like cases than predicting no change. On Si its +1/0 levels were on average 0.31 eV too low (28%), and its 0/−1 levels 0.13 eV too high (12%). On SiC those of a C adatom over a second-layer C, which may not be the measured centre, were 2.01 eV too high (62%). On the hollow site, which was tried afterwards, its +1/0 level was 0.43 eV too low (13%), and its 0/−1 level 0.92 eV too high (28%). Against 46 measured levels of main-group defects in bulk crystals, placed in the middle of such stacks' channels, HSE06 gave a value for 43, and was 0.13 eV off on average (7% of the gap). That missed our marks, but beat predicting no change between like cases. Against 24 measured levels of transition metals placed likewise, HSE06 was 0.18 eV off on average (13% of the gap). That passed our check. Against 9 measured levels in insulators, which are less surely assigned, HSE06 gave a value for 7, and was 0.54 eV off on average (8% of the insulator's calculated gap), mostly too low. That missed our marks, but beat predicting no change between like cases. Against 36 measured valence offsets at insulators, HSE06 was 0.73 eV off on average (36% of their size), mostly too low. That missed our marks, but beat predicting no change between like cases. HSE06's isotropic hyperfine couplings were a median of 22% from 9 measured ones. That missed our marks, but beat predicting no change between like cases. This stack's HSE06 barrier for holes from Al₀.₂₅Ga₀.₇₅N into amorphous SiO₂, at its (0001) face, is 2.27 eV (70%) under one laboratory's measurement. A 4×4 k-mesh moved r²SCAN's formation energies of seven defects by up to 0.03 eV (about 1%) in a stack on Si that is 12 Å wide, and a Si vacancy's by 0.18 eV (about 5%) in one of 11 Å. The search for forms had one round unless the method says two, and it can miss a lower one, above all in a glass. After one round, a harder search put some charge over 0.1 eV lower in r²SCAN in 18 of 70 random defects, by 0.55 eV on average (19% of those formation energies) and up to 1.3. After two, a third round did so in 8 of 50 others, by 0.47 eV on average (23% of those formation energies) and up to 1.0. A state with fewer than two unpaired electrons had our DFT code's light search for lower electronic states, and its standard one lowered none of 180 such states. In 139 defects, VASP's r²SCAN levels on the same structures differed by 0.02 eV on average (0.8% of the first layer's HSE06 gap).", "notes": ["The defect may have further levels in its own layer's wider gap, since a charge whose orbital lies in the bands of Al₀.₂₅Ga₀.₇₅N can't be kept on it here."], "conventions": "Edges, levels and orbitals count from each functional's own valence edge of Al₀.₂₅Ga₀.₇₅N, where that layer comes nearest to the defect. A formation energy has the Fermi level there, and exchanges atoms with N₂ molecules and O₂ molecules. Atoms keep their numbers in the clean stack. The near atoms' places count from the defect's centre, with z across the layers. Each is at its periodic image nearest that, so a bond may cross the cell's edge. An IAO charge is an atom's charge in our DFT code's intrinsic atomic orbitals. A distortion includes any shift of whole layers against each other, which so small a cell can exaggerate.", "the_site_in_the_clean_stack_in_HSE06": {"atoms": [{"atom": "O160", "bonds_angstrom": ["Si 1.554", "Ga 1.779"], "bond_angles_degrees": [142.5], "iao_charge": -0.87}]}, "band_edges_eV": {"HSE06": {"Al₀.₂₅Ga₀.₇₅N": {"valence": 0.0, "conduction": 3.72}, "amorphous SiO₂": {"valence": -0.85, "conduction": 6.62}}, "HISS": {"Al₀.₂₅Ga₀.₇₅N": {"valence": 0.0, "conduction": 4.6}, "amorphous SiO₂": {"valence": -1.07, "conduction": 7.47}}, "TASK": {"Al₀.₂₅Ga₀.₇₅N": {"valence": 0.0, "conduction": 3.68}, "amorphous SiO₂": {"valence": -0.69, "conduction": 7.81}}, "r²SCAN": {"Al₀.₂₅Ga₀.₇₅N": {"valence": 0.0, "conduction": 2.9}, "amorphous SiO₂": {"valence": -0.57, "conduction": 5.79}}, "G₀W₀ from HSE06, in the bulk crystal, on HSE06's scale, with no like correction to the defect's levels": {"known_error": "G₀W₀'s edges aren't shown to be better than the hybrids'. It has no vertex terms or vibrations, its gap of Si is 1.41 eV, or 26% over the 1.12 measured at room temperature, and a start from r²SCAN made seven crystals' gaps 6 to 15% narrower.", "Al₀.₂₅Ga₀.₇₅N": {"valence": -0.83, "conduction": 3.65}}}, "lowest held charges as the Fermi level rises through the gap of Al₀.₂₅Ga₀.₇₅N": {"HSE06": ["+2", "+1", "0", "−1"], "HISS": ["+2", "+1", "0", "−1"], "TASK": ["+2", "+1", "0", "−1"], "r²SCAN": ["+2", "+1", "0", "−1"]}, "charge_transition_levels": [{"charges": "+2/+1", "eV": {"HSE06": 0.85, "HISS": 1.19, "TASK": 0.33, "r²SCAN": 0.28}, "against Al₀.₂₅Ga₀.₇₅N": {"in the gap": ["HSE06", "HISS", "TASK", "r²SCAN"]}, "in_HSE06": {"both_charges_can_be_the_lowest": true, "mass_weighted_distortion_angstrom_root_u": 2.6, "from the edges of Al₀.₂₅Ga₀.₇₅N, eV": {"over_valence": 0.85, "under_conduction": 2.87}, "from the edges of amorphous SiO₂, eV": {"over_valence": 1.71, "under_conduction": 5.77}, "at the fixed atoms of charge +2": {"vertical_level_eV": 2.17, "relaxation_energy_eV": 1.31}, "at the fixed atoms of charge +1": {"vertical_level_eV": -0.02}, "eV in a cell of twice the area": 0.91}}, {"charges": "+1/0", "eV": {"HSE06": 1.65, "HISS": 1.83, "TASK": 0.86, "r²SCAN": 0.86}, "against Al₀.₂₅Ga₀.₇₅N": {"in the gap": ["HSE06", "HISS", "TASK", "r²SCAN"]}, "in_HSE06": {"both_charges_can_be_the_lowest": true, "mass_weighted_distortion_angstrom_root_u": 6.0, "note": "The two charges differ in their bonds, so the distortion and any relaxation energy include that rebonding, which may have a barrier.", "from the edges of Al₀.₂₅Ga₀.₇₅N, eV": {"over_valence": 1.65, "under_conduction": 2.07}, "from the edges of amorphous SiO₂, eV": {"over_valence": 2.5, "under_conduction": 4.97}, "at the fixed atoms of charge 0": {"vertical_level_eV": 0.02, "relaxation_energy_eV": 1.62}, "eV in a cell of twice the area": 1.66}}, {"charges": "0/−1", "eV": {"HSE06": 2.2, "HISS": 2.53, "TASK": 1.81, "r²SCAN": 1.75}, "against Al₀.₂₅Ga₀.₇₅N": {"in the gap": ["HSE06", "HISS", "TASK", "r²SCAN"]}, "in_HSE06": {"both_charges_can_be_the_lowest": true, "mass_weighted_distortion_angstrom_root_u": 14.0, "note": "The two charges differ in their bonds, so the distortion and any relaxation energy include that rebonding, which may have a barrier.", "from the edges of Al₀.₂₅Ga₀.₇₅N, eV": {"over_valence": 2.2, "under_conduction": 1.52}, "from the edges of amorphous SiO₂, eV": {"over_valence": 3.05, "under_conduction": 4.42}, "at the fixed atoms of charge 0": {"vertical_level_eV": 4.44, "relaxation_energy_eV": 2.25}, "at the fixed atoms of charge −1": {"vertical_level_eV": 1.05, "relaxation_energy_eV": 1.15}, "eV in a cell of twice the area": 2.29}}], "U = E(q+1) + E(q−1) − 2E(q), in eV, by q": {"+1": {"HSE06": 0.8, "HISS": 0.64, "TASK": 0.53, "r²SCAN": 0.58}, "0": {"HSE06": 0.55, "HISS": 0.7, "TASK": 0.95, "r²SCAN": 0.89}}, "charge_states": [{"charge": "+2", "formation_energy_eV": {"HSE06": 2.56, "HISS": 2.19, "r²SCAN": 3.82}, "in_HSE06": {"net_spin_moment_mu_B": 1, "atoms": [{"atom": "N267", "bonds_angstrom": {"O255": 1.33, "Si206": 1.76, "Ga157": 1.98}, "bond_angles_degrees": [105.0, 113.2, 131.1], "iao_charge": -0.28}, {"atom": "O255", "bonds_angstrom": {"N267": 1.33, "Si208": 1.722}, "bond_angles_degrees": [112.4], "iao_charge": -0.38, "iao_charge_in_the_clean_stack": -0.91}, {"atom": "Si192", "bonds_angstrom": {"O253": 1.59, "O251": 1.631, "O172": 1.716, "N13": 1.785}, "bond_angles_degrees": [91.5, 109.3, 110.4, 111.4, 113.6, 118.5], "iao_charge": 1.72, "iao_charge_in_the_clean_stack": 1.72}], "new_bonds_angstrom": {"Ga157–N267": 1.98, "O172–Si192": 1.72, "Si206–N267": 1.76, "O255–N267": 1.33}, "broken_bonds_angstrom": {"Si192–O255": 2.87}, "largest_move_of_a_host_atom_angstrom": {"within 5 Å": 0.88, "beyond": 0.14}, "hirshfeld_spins": {"N267": 0.57, "O255": 0.28}, "hyperfine_couplings_MHz": [{"atom": "O255", "isotope": "O-17", "isotropic": -50.2, "principal_values": [-153.8, 0.3, 3.0]}, {"atom": "N267", "isotope": "N-14", "isotropic": 44.5, "principal_values": [9.1, 10.6, 113.9]}, {"atom": "Ga157", "isotope": "Ga-69", "isotropic": -62.2, "principal_values": [-66.5, -61.5, -58.5]}, {"atom": "Si206", "isotope": "Si-29", "isotropic": 21.7, "principal_values": [17.5, 23.0, 24.7]}], "localised_orbitals": [{"eV": 1.44, "spin": "down", "filling": 0.0, "share_on_the_near_atoms": 0.97, "largest_shares": {"N267": 0.55, "O255": 0.25}}], "included_correction_for_periodic_images_eV": 0.59, "near_atoms_angstrom": {"N267": [0.5, 0.12, 0.37], "Si206": [0.03, -1.46, 0.99], "O255": [1.82, 0.09, 0.32], "Ga157": [-0.24, 1.92, 0.71], "O246": [-1.46, -1.89, 0.61], "O249": [-2.42, 0.19, -0.57], "O251": [1.23, -2.39, 0.46], "O158": [-0.86, 2.66, -0.78], "N11": [0.12, -1.3, 2.71], "O159": [1.47, 2.61, 0.78], "Si208": [2.53, 1.48, 1.06], "N12": [-0.72, 1.84, 2.63], "Ga24": [-1.24, 0.08, 3.3], "Si179": [-3.46, -0.15, 0.68], "Si183": [-2.87, 0.59, -2.13], "O236": [-1.69, 1.17, -3.07], "Si192": [2.82, -2.56, 0.79], "O253": [3.88, -1.99, -0.25], "N13": [3.16, -2.11, 2.48], "O172": [2.71, -4.27, 0.6]}}, "change of HSE06's formation energy in a cell of twice the area, eV": -0.07, "higher_forms_without_the_electronic_search": {"r²SCAN": [{"eV_higher": 0.39, "net_spin_moment_mu_B": 1, "new_bonds_angstrom": {"Ga157–N267": 1.99, "O170–Si206": 1.92, "O172–Si192": 1.74, "Si179–O246": 2.02, "Si206–N267": 1.83, "O255–N267": 1.35}, "broken_bonds_angstrom": {"Si192–O255": 2.97}}, {"eV_higher": 0.54, "net_spin_moment_mu_B": 1, "new_bonds_angstrom": {"Ga157–O217": 2.21, "Ga157–N267": 1.91, "O172–Si192": 1.74, "Si206–N267": 1.71, "O255–N267": 1.51}, "broken_bonds_angstrom": {"N12–Ga157": 4.13, "Si192–O255": 2.61}}, {"eV_higher": 0.79, "net_spin_moment_mu_B": 1, "new_bonds_angstrom": {"Ga157–O236": 2.06, "Ga157–O249": 1.98, "Ga157–N267": 1.82, "O159–N267": 1.45, "O172–Si192": 2.09, "Si206–N267": 1.73}, "broken_bonds_angstrom": {"N12–Ga157": 4.15, "Ga157–O159": 2.51}}]}}, {"charge": "+1", "formation_energy_eV": {"HSE06": 3.41, "HISS": 3.37, "r²SCAN": 4.1}, "in_HSE06": {"net_spin_moment_mu_B": 0, "atoms": [{"atom": "N267", "bonds_angstrom": {"O255": 1.476, "Si206": 1.68, "Ga157": 1.891}, "bond_angles_degrees": [99.0, 110.3, 125.6], "iao_charge": -0.6}, {"atom": "Si192", "bonds_angstrom": {"O253": 1.598, "O251": 1.628, "O172": 1.734, "N13": 1.791}, "bond_angles_degrees": [89.4, 106.5, 110.0, 110.6, 113.6, 123.3], "iao_charge": 1.71, "iao_charge_in_the_clean_stack": 1.72}, {"atom": "O255", "bonds_angstrom": {"N267": 1.476, "Si208": 1.652}, "bond_angles_degrees": [112.3], "iao_charge": -0.56, "iao_charge_in_the_clean_stack": -0.91}], "new_bonds_angstrom": {"Ga157–N267": 1.89, "O172–Si192": 1.73, "Si206–N267": 1.68, "O255–N267": 1.48}, "broken_bonds_angstrom": {"Si192–O255": 2.69}, "largest_move_of_a_host_atom_angstrom": {"within 5 Å": 0.74, "beyond": 0.13}, "localised_orbitals": [{"eV": 0.23, "spin": "both", "filling": 1.0, "share_on_the_near_atoms": 0.96, "largest_shares": {"N267": 0.54, "O255": 0.24}}], "included_correction_for_periodic_images_eV": 0.14, "near_atoms_angstrom": {"N267": [0.45, 0.04, 0.19], "Si206": [0.03, -1.38, 0.97], "Ga157": [-0.19, 1.77, 0.62], "O255": [1.92, -0.02, 0.39], "O246": [-1.48, -1.89, 0.65], "O249": [-2.43, 0.17, -0.57], "O251": [1.18, -2.46, 0.53], "O158": [-0.88, 2.67, -0.77], "N11": [0.11, -1.3, 2.73], "O159": [1.48, 2.53, 0.82], "Si208": [2.51, 1.36, 1.07], "N12": [-0.73, 1.84, 2.62], "Ga24": [-1.23, 0.08, 3.28], "Si179": [-3.45, -0.16, 0.69], "Si183": [-2.86, 0.58, -2.12], "O236": [-1.7, 1.17, -3.07], "Si192": [2.78, -2.53, 0.79], "O253": [3.87, -2.0, -0.25], "N13": [3.16, -2.1, 2.49], "O172": [2.72, -4.25, 0.61]}}, "change of HSE06's formation energy in a cell of twice the area, eV": -0.01, "higher_forms_without_the_electronic_search": {"r²SCAN": [{"eV_higher": 0.4, "net_spin_moment_mu_B": 0, "new_bonds_angstrom": {"Ga157–N267": 1.9, "Si206–N267": 1.74, "O249–N267": 1.54}}, {"eV_higher": 0.66, "net_spin_moment_mu_B": 0, "new_bonds_angstrom": {"Ga157–O249": 2.27, "Ga157–N267": 1.85, "O159–N267": 1.49, "O172–Si192": 1.95, "Si206–N267": 1.7}}, {"eV_higher": 0.67, "net_spin_moment_mu_B": 2, "new_bonds_angstrom": {"Ga157–N267": 1.91, "Si206–N267": 1.74}}]}}, {"charge": "0", "formation_energy_eV": {"HSE06": 5.06, "HISS": 5.2, "r²SCAN": 4.96}, "in_HSE06": {"net_spin_moment_mu_B": 1, "atoms": [{"atom": "N267", "bonds_angstrom": {"Si206": 1.668, "Ga157": 1.842}, "bond_angles_degrees": [127.2], "iao_charge": -0.7}], "new_bonds_angstrom": {"Ga157–N267": 1.84, "Si206–N267": 1.67}, "largest_move_of_a_host_atom_angstrom": {"within 5 Å": 0.13, "beyond": 0.06}, "hirshfeld_spins": {"N267": 0.76}, "hyperfine_couplings_MHz": [{"atom": "Ga157", "isotope": "Ga-69", "isotropic": -138.6, "principal_values": [-144.0, -141.8, -130.0]}, {"atom": "N267", "isotope": "N-14", "isotropic": 26.1, "principal_values": [-15.9, -14.3, 108.6]}, {"atom": "O255", "isotope": "O-17", "isotropic": -31.1, "principal_values": [-46.4, -23.5, -23.3]}, {"atom": "Si206", "isotope": "Si-29", "isotropic": 41.9, "principal_values": [37.7, 42.5, 45.4]}], "localised_orbitals": [{"eV": -0.09, "spin": "up", "filling": 1.0, "share_on_the_near_atoms": 0.63, "largest_shares": {"N267": 0.4, "N12": 0.08}}, {"eV": 0.32, "spin": "down", "filling": 1.0, "share_on_the_near_atoms": 0.92, "largest_shares": {"N267": 0.65}}, {"eV": 4.05, "spin": "down", "filling": 0.0, "share_on_the_near_atoms": 0.96, "largest_shares": {"N267": 0.68}}], "included_correction_for_periodic_images_eV": 0.0, "near_atoms_angstrom": {"N267": [0.0, 0.0, 0.0], "Si206": [-0.03, -1.38, 0.94], "Ga157": [-0.18, 1.74, 0.57], "O255": [2.41, -0.26, 0.71], "O246": [-1.54, -1.95, 0.7], "O249": [-2.51, 0.12, -0.6], "O251": [1.21, -2.39, 0.56], "O159": [1.55, 2.32, 0.73], "O158": [-0.84, 2.7, -0.81], "N11": [0.11, -1.26, 2.73], "Si208": [2.65, 1.26, 1.15], "N12": [-0.7, 1.85, 2.63], "Si192": [2.75, -1.84, 0.82], "Ga24": [-1.22, 0.1, 3.27], "Si179": [-3.47, -0.21, 0.7], "Si183": [-2.89, 0.54, -2.13], "O236": [-1.71, 1.16, -3.07]}}, "change of HSE06's formation energy in a cell of twice the area, eV": 0.0, "higher_forms_without_the_electronic_search": {"r²SCAN": [{"eV_higher": 0.35, "net_spin_moment_mu_B": 1, "new_bonds_angstrom": {"Ga157–N267": 1.87, "O170–Si206": 1.9, "Si179–O246": 1.85, "Si206–N267": 1.7}}, {"eV_higher": 0.43, "net_spin_moment_mu_B": 1, "new_bonds_angstrom": {"Ga157–N267": 1.87, "Si179–N267": 1.77, "Si206–N267": 1.69}, "broken_bonds_angstrom": {"N6–Si179": 2.92}}]}}, {"charge": "−1", "formation_energy_eV": {"HSE06": 7.25, "HISS": 7.72, "r²SCAN": 6.71}, "in_HSE06": {"net_spin_moment_mu_B": 0, "atoms": [{"atom": "N267", "bonds_angstrom": {"Si206": 1.671, "Si179": 1.784, "Ga157": 1.849}, "bond_angles_degrees": [115.4, 116.7, 127.8], "iao_charge": -1.07}, {"atom": "N6", "bonds_angstrom": {"Al22": 1.792, "Ga21": 1.847, "Ga24": 1.849}, "bond_angles_degrees": [115.4, 116.7, 117.3], "iao_charge": -1.01, "iao_charge_in_the_clean_stack": -0.93}, {"atom": "Si179", "bonds_angstrom": {"O249": 1.621, "O164": 1.636, "O216": 1.655, "N267": 1.784}, "bond_angles_degrees": [96.4, 101.9, 105.1, 105.2, 107.1, 138.3], "iao_charge": 1.74, "iao_charge_in_the_clean_stack": 1.71}], "new_bonds_angstrom": {"Ga157–N267": 1.85, "Si179–N267": 1.78, "Si206–N267": 1.67}, "broken_bonds_angstrom": {"N6–Si179": 2.83}, "largest_move_of_a_host_atom_angstrom": {"within 5 Å": 0.85, "beyond": 0.67}, "localised_orbitals": [{"eV": 0.86, "spin": "both", "filling": 1.0, "share_on_the_near_atoms": 0.84, "largest_shares": {"N267": 0.43, "O249": 0.09, "N6": 0.07}}, {"eV": 1.41, "spin": "both", "filling": 1.0, "share_on_the_near_atoms": 0.75, "largest_shares": {"N6": 0.52, "N267": 0.12}}], "included_correction_for_periodic_images_eV": 0.1, "near_atoms_angstrom": {"N267": [-1.03, -0.04, 0.75], "Si206": [-0.18, -1.45, 1.08], "Ga157": [-0.39, 1.69, 0.77], "O255": [2.31, -0.22, 0.69], "O251": [1.15, -2.29, 0.52], "O159": [1.36, 2.21, 0.77], "Si179": [-2.73, -0.23, 0.27], "O249": [-2.46, -0.24, -1.33], "O158": [-0.96, 2.56, -0.71], "O246": [-1.4, -2.39, 0.6], "Si208": [2.57, 1.28, 1.17], "N11": [0.15, -1.35, 2.83], "Si192": [2.7, -1.79, 0.79], "N12": [-0.67, 1.88, 2.81], "Ga24": [-1.17, 0.07, 3.36], "O216": [-3.36, 1.25, 0.65], "Si183": [-3.05, 0.51, -2.59], "O236": [-1.95, 1.4, -3.34], "O164": [-3.96, -1.29, 0.5], "N6": [-2.93, -0.42, 3.09], "Ga21": [-3.34, -2.18, 3.48], "Al22": [-4.18, 0.81, 3.46]}}, "change of HSE06's formation energy in a cell of twice the area, eV": 0.1, "higher_forms_without_the_electronic_search": {"r²SCAN": [{"eV_higher": 0.7, "net_spin_moment_mu_B": 0, "new_bonds_angstrom": {"Ga19–O159": 2.23, "Ga157–N267": 1.84, "Si206–N267": 1.65, "Si208–N267": 1.89}}, {"eV_higher": 0.8, "net_spin_moment_mu_B": 0, "new_bonds_angstrom": {"Ga157–N267": 1.72, "Si206–N267": 1.59}, "broken_bonds_angstrom": {"N12–Ga157": 3.39}}, {"eV_higher": 0.85, "net_spin_moment_mu_B": 0, "new_bonds_angstrom": {"Ga157–N267": 1.72, "Si206–N267": 1.59}, "broken_bonds_angstrom": {"N12–Ga157": 3.43, "Al144–O154": 3.29, "Ga150–O243": 2.78}}]}}], "to_add_to_HSE06's_formation_energies_eV": {"with O from amorphous SiO₂ that is in equilibrium with the element Si": -4.29}, "charges_tried_and_not_held": {"HSE06": {"+3": "a hole lay in the stack's own filled states, wholly or in part"}, "r²SCAN": {"+3": "a hole lay in the stack's own filled states, wholly or in part"}}, "agreement_of_the_functionals": {"formation_energies_of_one_sign": "4 of 4"}, "run_times": ["r²SCAN relaxation in our DFT code (266 atoms): 43 s on 16 vCPUs (AMD EPYC).", "search of the defect's forms with the learned potential PET-MAD, 2 runs (266 atoms): 188 to 377 s each on 16 vCPUs (AMD EPYC).", "r²SCAN single point with a search for lower states in our DFT code (266 atoms): 146 s on 16 vCPUs (AMD EPYC).", "r²SCAN rough single points on the proposed forms in our DFT code, 3 runs (266 atoms): 163 to 183 s each on 16 vCPUs (AMD EPYC 9755, Intel Xeon 6975P-C).", "r²SCAN relaxation in our DFT code, 31 runs (266 atoms): 12 to 49 s each on one H100.", "relaxations with a learned potential, and not DFT, 8 runs (266 atoms): 9 to 18 s each on one shared H100.", "r²SCAN single point with a search for lower states in our DFT code, 4 runs (266 atoms): 13 to 19 s each on one H100.", "HSE06 relaxation in our DFT code, 10 runs (266 to 532 atoms): 19 to 88 s each on one H100.", "HSE06 single point with a search for lower states in our DFT code (266 atoms): 35 s on one H200.", "HSE06 single point with a search for lower states in our DFT code, 9 runs (266 atoms): 38 to 109 s each on one H100.", "HISS single point with a search for lower states in our DFT code, 5 runs (266 atoms): 56 to 88 s each on one H100.", "TASK single point with a search for lower states in our DFT code, 4 runs (266 atoms): 15 to 17 s each on one H100.", "TASK single point with a search for lower states in our DFT code (266 atoms): 122 s on 16 vCPUs (AMD EPYC).", "HSE06 relaxation in our DFT code (532 atoms): 41 s on one H200."]}